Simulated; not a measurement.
{"formula": "K4OsO4", "space_group": "C2/m", "property": "orbital make-up of the electronic states", "method": {"name": "r²SCAN, with Löwdin's projections of the states", "program": "our DFT code", "known_error": "In our tests on 61 crystals, our DFT code and VASP agreed within 0.05 eV on a centre and 1 point on a share nine times in ten, but another choice of orbitals often changes a share by 10 to 60% of itself, and typically moves a centre by 0.1 eV, or by 0.3 for an early metal's d and 0.7 for a metal's p."}, "notes": ["Our DFT code projects the states on free atoms' orbitals, made orthogonal by Löwdin's method, and our own script averages over energy, so counts and shares are approximate.", "A shell's centre is the mean energy of the middle 80% of its filled states, over all its element's atoms, and its marks are the means around their 10% and 90% points. Its count includes its share of the bonds, so a formally empty shell has one too.", "What a shell has below the lowest energy that is counted, as in the 2s bands of N, O and F, is left out, so its count can be short.", "Energies are from the valence-band top, and states are counted down to −12 eV, or −17 for K 3p. A shell may have gaps between its marks, so its centre is a mean and needn't be a level. Weight in a distant band can pull a mark far out, and the centre too.", "The shares of the highest filled and the lowest empty state are means over any states that are degenerate with them. Those within 0.3 eV can differ, since a flatter band nearby can outweigh that state.", "The rest of the states lies in shells that aren't named, such as most elements' outer s, or in no orbital, as between the atoms. Most metals' empty p shells aren't projected on, so their neighbours' counts and shares take in part of that weight.", "These states are calculated without spin–orbit coupling, which would split Os 5d.", "The remaining notes are on the crystal's structure and ground state.", "The magnetic orders were compared without spin–orbit coupling, which is strong on Os, and can change which is lowest.", "r²SCAN can choose the wrong magnetic order, or give one to a crystal that really has none."], "caution": "The crystal's structure or ground state is in some doubt; see the notes after the results.", "values": {"filled_shells": {"K 3p": {"electrons_per_atom": 5.9, "centre_eV": -14.18, "lower_mark_eV": -14.5, "upper_mark_eV": -13.9}, "Os 5d": {"electrons_per_atom": 5.6, "centre_eV": -3.64, "lower_mark_eV": -6.0, "upper_mark_eV": -0.1}, "O 2p": {"electrons_per_atom": 5.0, "centre_eV": -3.4, "lower_mark_eV": -5.7, "upper_mark_eV": -1.7}}, "shares_within_0.3_eV_of_the_valence_band_top_percent": {"Os 5d": 50, "O 2p": 46, "the rest": 4}, "shares_within_0.3_eV_of_the_conduction_band_bottom_percent": {"Os 5d": 52, "O 2p": 40, "the rest": 8}, "shares_of_the_highest_filled_state_percent": {"Os 5d": 50, "O 2p": 47, "the rest": 3}, "shares_of_the_lowest_empty_state_percent": {"Os 5d": 53, "O 2p": 38, "the rest": 9}}, "structure": {"cell": {"a": 9.222, "b": 6.278, "c": 6.153, "beta": 106.29}, "sites": [["K", "4i", 0.1922, 0, 0.5836], ["K", "4i", 0.3774, 0, 0.1359], ["Os", "2a", 0, 0, 0], ["O", "8j", 0.1077, 0.2128, 0.199]], "relaxed_in": "r²SCAN", "starting_structure": "a calculated one, made by putting other elements into a structure from the Materials Project or the Crystallography Open Database and relaxing it with the learned potential PET-OMat"}, "ground_state": {"method": "r²SCAN", "program": "our DFT code", "energy_above_hull_meV_per_atom": 11, "magnetic_order": "antiferromagnetic"}, "notes_on_the_results": {"notes": ["The highest energy at which K 3p holds most of the states is −13.82 eV, and the next band begins 7.55 eV above that.", "The remaining notes are on the crystal's structure and ground state.", "The crystal lies 11 meV per atom above another structure of this formula, one built by analogy with a form of Rb₄OsO₄, in space group I4/m.", "Without a U, the gap in r²SCAN of a compound with moments on an open d shell can be several times too narrow."]}, "run_times": {"this_property": ["Our DFT code, r²SCAN single point with density of states (18 atoms, 96 k-points, 560-point k-mesh for the density of states, spin-polarised): 1.9 min on 16 vCPUs (Intel Xeon)."]}}